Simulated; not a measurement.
{"formula": "ZnSiO3", "space_group": "C2/c", "property": "point defect", "of": {"defect": "Yb on Zn's site", "site_is_one_of": [["Zn", "4e", 0, 0.109, 0.25], ["Zn", "4e", 0, 0.766, 0.25]]}, "method": {"name": "r²SCAN supercell at one k-point, searched from several starting structures in PBEsol, corrected for its size, and set against HSE06's band edges", "program": "VASP 6.6.1, with our DFT code for the band edges and the permittivity, and pydefect 0.10.1 for the correction", "known_error": "Levels of a 4f shell weren't checked against measurement, but in r²SCAN Eu's lay 1.1 and 2.9 eV nearer the valence band, in two crystals, than an empirical model of spectra puts them; formation energies were 0.5 eV off for Schottky and Frenkel pairs, nearly all in halides, and a like calculation of neutral oxygen vacancies was 0.8 eV off."}, "notes": ["Charges from +2 to −2 were calculated, in a supercell of 80 atoms whose images lie 9.8 Å apart. There, at one mean-value k-point, away from Γ, VASP relaxed 14 defect structures with PBEsol, and then, with r²SCAN, the best at each charge that the defect held. A relaxation stops, often at its first step in the second functional, once it is predicted to gain under 4 meV more in the first or 8 meV in the second, and that gain is counted. One that runs out of steps may have up to 50 meV left. The size correction (after Kumagai and Oba) uses a static permittivity of 6.1 to 9.9 by axis.", "An electron that might trap itself beside it wasn't sought. Only the nearest neighbours are listed, so longer bonds may be left out.", "The remaining notes are on the crystal's structure and ground state.", "The measured crystal that matches it was made under high pressure, and may be only metastable at normal pressure.", "The gap in r²SCAN is typically 20 to 30% too narrow, by our tests."], "caution": "Some of these results are doubtful; see the notes after them.", "values": {"stable_charges": null, "transition_levels": null, "formation_energy_with_fermi_level_at_valence_band_top_eV": null, "formation_energy_with_fermi_level_in_mid_gap_eV": null}, "structure": {"cell": {"a": 9.8, "b": 9.204, "c": 5.294, "beta": 111.72}, "sites": [["Zn", "4e", 0, 0.109, 0.25], ["Zn", "4e", 0, 0.766, 0.25], ["Si", "8f", 0.1976, 0.4154, 0.2334], ["O", "8f", 0.1207, 0.2606, 0.1253], ["O", "8f", 0.1231, 0.0865, 0.644], ["O", "8f", 0.1448, 0.4735, 0.4737]], "relaxed_in": "r²SCAN", "starting_structure": "a measured one from the Crystallography Open Database"}, "ground_state": {"method": "r²SCAN", "program": "our DFT code", "energy_above_hull_meV_per_atom": 28, "magnetic_order": "none"}, "notes_on_the_results": {"notes": ["The band edges are HSE06's, by our DFT code, 5.5 eV apart. Aligned by the mean electrostatic potential, HSE06's valence-band top lies 0.98 eV below r²SCAN's, and its conduction-band bottom 0.37 eV above r²SCAN's, whose gap is 4.19 eV with the supercell's settings. Unless it is said below, a deep level stays put while those edges move, so its depth changes by that edge's shift.", "The defect's levels aren't settled, since at a charge of +2 a run didn't finish or didn't settle.", "The study goes on without counting those runs of the defect, so none of the numbers below is settled. That leaves no calculated state at a charge of +2, though one there may be stable. It may lie far lower, so any formation energy below may be far too high, and any charge beyond those that were calculated is a guess. As the Fermi level rises through the gap, the defect's charge goes from +1 to 0. (+1/0) lies 4.11 eV above the valence-band top and 1.44 eV below the conduction-band bottom.", "At a charge of 0, it has 6 O at 2.22 to 2.42 Å, where Zn had 6 O at 2.00 to 2.35 Å. At a charge of +1, with one unpaired electron and 94% of the atoms' spin on one Yb, it has 6 O at 2.13 to 2.31 Å, where Zn had 6 O at 2.00 to 2.35 Å.", "Formation energy, not settled: −0.31 eV with the Fermi level in mid-gap (−3.08 eV at the valence-band top and 1.02 eV at the conduction-band bottom), under the conditions of growth that favour the defect most, with chemical potentials, counted from the elements at 0 K, of −3.99 eV for Yb and 0.00 eV for Zn, in equilibrium with elemental Zn, solid SiO₂ from the Materials Project and solid Yb₃SiO₆ (structure by analogy). Where the energy is below zero, the defect would form until it had moved the Fermi level. These energies put the crystal 28 meV per atom above its competing phases of other formulas, which is within the functional's error, so it is taken as level with them, which narrows the chemical potentials' range or fixes them.", "At a charge of 0 the defect can capture a hole from the valence-band top, which frees 4.11 eV. Its luminescence isn't settled, since its levels aren't, so these numbers are only for information. The atoms then move, by 1.7 amu^½ Å in mass-weighted distance, and give 0.79 eV to phonons, so the emission peaks at 3.31 eV. Of that relaxation, 0.37 eV is the correction for the cell's size, mostly for the ions' polarisation beyond it. The motion and its forces are only those within the cell. By the forces that set off that motion, the phonons' mean energy is 76 meV, and so the Huang–Rhys factor is 10. That makes the band 0.58 eV wide at half its height in the cold, and 0.61 eV at 300 K. The two states' parabolas cross 3.5 eV up, which is the classical barrier to capture without light. Any error in HSE06's gap passes into these energies.", "At a charge of +2 at least one starting structure didn't settle, or rearranged the whole cell, and is left out. It didn't settle on every site, so a lower one may have been missed. Where Yb has a partly filled d or f shell, its levels are less sure, since r²SCAN misplaces such a shell. Spin–orbit coupling is left out, though it is strong in the f shell of Yb."]}, "run_times": {"this_property": ["Our DFT code, r²SCAN single point (20 atoms, 45 k-points): 14 s on 4 vCPUs (Intel Xeon Platinum 8259CL).", "Our DFT code, HSE06 single point with band energies (20 atoms, 24 k-points, bands at 1 k-point): 40 s on 16 vCPUs (AMD EPYC).", "Our DFT code, r²SCAN single point with band energies (20 atoms, 90 k-points, bands at 4 k-points): 15 s on 4 vCPUs (AMD EPYC).", "Our DFT code, r²SCAN DFPT Γ-point phonons, permittivity and Born charges with their ground state (20 atoms, 45 k-points, further k-points of its own for the field's response): 4 s on one H100 GPU.", "pydefect, finite-size charge corrections, 13 runs: 2 to 5 s each on 4 vCPUs (AMD EPYC), summing to 39 s.", "Its runs, timed or not, include those on the perfect crystal, and any on an element, but not those behind its hull of competing phases."]}}